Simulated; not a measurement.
{"fragment": "MoCl5", "formula": "MoCl5", "covered_by": "Mo*, 24 in the cell, or 17.7 a nm²", "face": "Mo₃Si(110)", "about": "Part of a network of reactions for the thermal atomic layer deposition of Mo3Si on itself. The slab was cut from the crystal at rev-vdW-DF2's lattice (a = 4.891 Å), and is 6.7 Å thick, with its lowest 44% of atoms held and Si outermost. In rev-vdW-DF2 it had the lowest surface energy of 15 endings of 5 low-index faces that aren't polar, each in its smallest cell, at chemical potentials midway between those of the film's equilibria with its two neighbouring solids. In rev-vdW-DF2's tests of this slab with Cl, CO and an adatom, a finer k-mesh than the energies' moved an energy of adsorption by up to 0.008 eV (0.5%), a wider cell (where the site was the same) by 0.005 eV (0.3%), and more held layers by 0.05 eV (3.1%), where the percentages are of those energies' mean size.", "method": "Plane-wave PAW DFT in our DFT code. rev-vdW-DF2 made the structures and vibrations, from starts that learned potentials proposed, and r²SCAN+rVV10, optB88-vdW and RPBE are single points on those structures. optB88-vdW is close kin to rev-vdW-DF2, so their agreement shows little. RPBE has no dispersion, so it binds large fragments too weakly, to the slab and to each other. A star marks what is adsorbed. Energies are electronic, with no zero-point energy unless they say so. PET-MAD ran with D3 dispersion. The slab is Mo48Si24, with its lowest 32 atoms held, in a cell of 1.35 nm² by 27.5 Å, with a dipole correction. Its k-mesh is 2×2 shifted for structures and 3×3 shifted for energies, which are extrapolated from a Gaussian smearing of 0.2 eV. Each energy had a search for lower electronic states. rev-vdW-DF2's also tested for a magnet, and the other methods have spin only where it found one. In a bond or a structure the slab's atoms are marked (s) and the layer's (l), and z is from the slab's highest atom under the layer alone. Atoms count as bonded within 1.22 times the sum of their covalent radii plus 0.1 Å, and hollows of different stacking aren't told apart. Wavenumbers are with the slab held still, so by the reduced mass the stretch of a bond to one of its atoms is too low, by up to about half where that atom is much the lighter. The layer is held still too, so the stretch of a heavy atom's bond to one of its light atoms can be several times too low. The layer serves as the surface. Its atoms stay near their places in the lowest arrangement found in which all touch the slab, and none of the slab's moves by over about 1.8 Å. Each energy is taken against that layer alone. Whatever the equation names is added to the whole layer. Whether such a layer would form, or last at a process's temperature, isn't tested here.", "the_layer_alone_in_rev-vdW-DF2": {"copies_by_their_bonds": {"Mo to 3 Mo and 3 Si": 8, "Mo to 2 Mo and 2 Si": 8, "Mo to 1 Si": 8}, "contacts_of_bonding_length_between_copies": {"Mo–Mo": 80}}, "known_errors": ["Against 9 binding energies of H, O and small molecules on Ru, Rh and Ir, derived from measurements, the mean absolute error was 0.33 eV (29% of the mean size) in rev-vdW-DF2, 0.49 (43%) in r²SCAN+rVV10, 0.33 (29%) in optB88-vdW and 0.29 (25%) in RPBE. In rev-vdW-DF2, all of them were too strong. RPBE's error is mostly that of NH₃ and two alkanes, which it binds too weakly or not at all. In rev-vdW-DF2, 7 differences between them of over 0.2 eV (0.61 on average) were 25% off, and 100% had the right sign. So rev-vdW-DF2 missed our pass mark (0.2 eV and 25%, with differences under 50% off and 85% right in sign). Trends between faces are barely tested. No measured case had a halogen, a precursor or a large ligand, or was on Mo or a compound.", "In all 26 whole reactions that were checked against tabulated enthalpies (of metal halides, carbonyls and RuO₄), all four methods put the way from the gaseous precursor to the film too far uphill, by a mean 1.6 to 1.9 eV a molecule (47% to 57% of the mean size). Their spread doesn't show this error, and how it's shared among the steps is unknown.", "That check is of clean faces. Among spectators only two values were checked, water's binding among O on Ru and CO's barrier to burning among O on Rh (with 0.44 of a layer, against the measured 0.5), and the mean absolute error was 0.18 eV (20% of the mean size) in rev-vdW-DF2, 0.33 (37%) in r²SCAN+rVV10, 0.18 (21%) in optB88-vdW and 0.27 (30%) in RPBE. These are too few for a pass.", "A lower arrangement may exist. A fragment that is no step's reactant has seldom had such a start.", "Of 161 random states and tops on covered faces, a search twice as long from another seed found one lower by over 0.1 eV for 29 (18%), by 1.12 eV at most, and only a higher one for 25. It found one for 1 of the 2 that had none.", "In 14 random cases with no spin in the narrower cells, VASP's r²SCAN+rVV10 gave the saddles' heights over their two ends within 0.008 eV of this program's on average (1.0% of their mean size), and 0.04 eV at worst."], "search": "The learned potential PET-MAD relaxed 112 starts, and then 96 changes to the lowest. The starts brought the free molecule down onto the layer, and as that could bond its centre to the surface, 72 more were docked. Another learned potential relaxed the lowest again, with more starts. DFT relaxed 3 of the proposed structures.", "reaction": "MoCl5(g) → MoCl5*", "its_energy_eV": {"covered": {"rev-vdW-DF2": -8.12, "r²SCAN+rVV10": -8.73, "optB88-vdW": -7.98, "RPBE": -5.97, "range": "2.76 eV, 36% of their mean size (0.75 eV without RPBE)", "signs": "agree"}}, "in_rev-vdW-DF2": {"bonded": "Mo to 6 Mo; Cl to 2 Mo (×4)", "bonds_to_the_slab_Å": {"Mo1–Mo(l)": [2.93, 2.95, 2.99, 2.99, 3.1, 3.17], "Cl2–Mo(l)": [2.45, 2.71], "Cl3–Mo(l)": [2.44, 2.69], "Cl4–Mo(l)": [2.42, 2.65], "Cl6–Mo(l)": [2.42, 2.65]}, "own_bonds_Å": {"Mo1–Cl2": 2.6, "Mo1–Cl3": 2.6, "Mo1–Cl4": 2.56, "Mo1–Cl5": 2.38, "Mo1–Cl6": 2.56}, "bader_charge_e": -1.88, "bader_charges_e": {"Mo1": 0.92, "Cl2": -0.56, "Cl3": -0.56, "Cl4": -0.57, "Cl5": -0.55, "Cl6": -0.57}, "work_function_eV": {"the_layer_alone": 4.19, "with_it": 5.01}, "wavenumbers_cm-1": "56 71 78 102 117 137 144 158 159 177 200 215 220 248 254 267 282 319", "structure_Å": "Mo1 0.00 0.00 3.93; Cl2 -0.03 2.60 4.02; Cl3 2.45 0.87 4.03; Cl4 -2.39 -0.68 4.55; Cl5 0.19 0.27 6.29; Cl6 0.17 -2.47 4.55; Mo(l) 1.50 -2.14 2.56; Mo(l) -0.15 1.95 1.67; Mo(l) -1.66 -2.36 2.64; Mo(l) -2.50 0.69 2.56; Mo(l) -0.61 -0.88 1.02; Mo(l) 1.91 0.50 1.67; Mo(l) 2.23 3.16 2.63"}, "notes": ["So that value says nothing of the layer's effect, and isn't given."], "doubts": ["Some of these results are doubtful; see the notes after them."], "notes_on_the_results": {"doubts": ["In rev-vdW-DF2 2 of 3 starts of MoCl5* didn't stay as they were. The lowest of those became MoCl3* + 2 Cl*, 1.47 eV below the given state, which may be short-lived.", "On PET-MAD 104 of 112 starts of MoCl5* broke up, so it may split as it lands. Its state is only the lowest that stayed whole."]}, "run_times": ["a search for a fragment's layers with the learned potential PET-MAD (100 atoms): 3,486 s on 16 vCPUs (AMD EPYC).", "anneals by molecular dynamics, and relaxations with a learned potential, and not DFT (96 atoms): 92 s on one shared H100.", "relaxations with a learned potential, and not DFT, 2 runs (96 to 102 atoms): 1 to 42 s each on one shared H100.", "rev-vdW-DF2 relaxation of a slab in our DFT code, 7 runs (96 to 102 atoms): 214 to 540 s each on 16 vCPUs (AMD EPYC, Intel Xeon).", "rev-vdW-DF2 single point on a slab in our DFT code, with a search for lower electronic states, 4 runs (96 to 102 atoms): 47 to 721 s each on 16 vCPUs (AMD EPYC, Intel Xeon).", "a search for a fragment's poses with the learned potential PET-MAD (102 atoms): 2,915 s on 16 vCPUs (Intel Xeon).", "r²SCAN+rVV10 single point on a slab in our DFT code, with a search for lower electronic states, 2 runs (96 to 102 atoms): 383 to 398 s each on 16 vCPUs (Intel Xeon).", "optB88-vdW single point on a slab in our DFT code, with a search for lower electronic states, 2 runs (96 to 102 atoms): 114 to 122 s each on 16 vCPUs (Intel Xeon).", "RPBE single point on a slab in our DFT code, with a search for lower electronic states, 2 runs (96 to 102 atoms): 61 to 103 s each on 16 vCPUs (AMD EPYC, Intel Xeon).", "rev-vdW-DF2 force constants of an adsorbate by finite differences in our DFT code (102 atoms): 921 s on 16 vCPUs (AMD EPYC)."]}